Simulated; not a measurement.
{"formula": "Am5Ta2O12", "space_group": "C2/m", "property": "Bader charges", "method": {"name": "r²SCAN, with Bader's analysis of the density", "program": "our DFT code", "known_error": "In our tests on over 100 crystals, our DFT code's and VASP's mean charges of an element differed by 0.01 e in the median, and by about 0.3 e at most, in perchlorates, where our DFT code's match a calculation with all the electrons."}, "notes": ["Sites are numbered by element in the order of the structure's list, and are given only where an element's atoms differ by 0.05 e or more.", "A Bader charge is not an oxidation state: in a salt it's usually smaller, and in an alloy it also counts how the atoms share the space.", "Our own script averages the atoms' charges, and gives any maximum of the density on a bond between two like atoms of a non-metal or metalloid to those atoms.", "Electrons between the atoms, as in an electride, count as an atom's unless the density has a maximum there.", "The values leave out spin–orbit coupling.", "The remaining notes are on the crystal's structure and ground state.", "Nearly all the compounds of Am from which the hull is built are copies of like elements' compounds, so a missing competing phase is likelier than usual.", "A partly filled 5f shell has several states in r²SCAN, and a calculation can end in one that is up to 0.1 eV per atom above the lowest, with another gap and another ranking of the magnetic orders. In our tests against measurement, r²SCAN bound trivalent americium too weakly, by about 0.8 eV for each Am atom, and tetravalent by 0.4. So it can make americium divalent where it really isn't.", "The ground state's moments on americium are the spins alone, without the orbital moments that spin–orbit coupling brings. In trivalent americium, the usual kind, the orbital moment cancels the spin, so americium may really have no moment.", "r²SCAN puts the filled 5f levels of americium too high and the empty ones too low, which can close a gap, and then makes its magnetic order unreliable.", "Without a U, r²SCAN can turn an insulating oxide or halide with moments into a metal.", "r²SCAN can give a metal moments that are too large, or that the real one lacks, and can choose the wrong order."], "caution": "The crystal's structure or ground state is in some doubt; see the notes after the results.", "structure": {"cell": {"a": 12.859, "b": 6.065, "c": 7.574, "beta": 107.38}, "sites": [["Am", "2a", 0, 0, 0], ["Am", "4i", 0.3002, 0, 0.1365], ["Am", "4i", 0.3063, 0, 0.6703], ["Ta", "4h", 0, 0.245, 0.5], ["O", "4i", 0.0006, 0, 0.6748], ["O", "4i", 0.5001, 0, 0.6767], ["O", "8j", 0.1529, 0.2478, 0.0746], ["O", "8j", 0.1588, 0.2653, 0.5796]], "relaxed_in": "r²SCAN", "starting_structure": "a guess, made by putting other elements into another crystal's structure, with its cell estimated from like compounds, by learned potentials and a fit to DFT's volumes"}, "values": {"mean_charges_e": {"Am": 2.01, "Ta": 2.93, "O": -1.33}, "charges_of_unlike_sites_e": {"Am1": 2.05, "Am2": 2.0, "Am3": 2.0}, "mean_basin_volumes_Å3": {"Am": 18.7, "Ta": 9.1, "O": 14.2}}, "ground_state": {"method": "r²SCAN", "program": "our DFT code", "energy_above_hull_meV_per_atom": 44, "magnetic_order": "ferromagnetic"}, "notes_on_the_results": {"notes": ["The remaining notes are on the crystal's structure and ground state.", "Spin–orbit coupling takes the ground state's density of states at the Fermi level from 0.38 to 0.55 per eV per atom. So large a change may come from a sharp peak, and is then unreliable."]}, "run_times": {"this_property": ["Our DFT code, r²SCAN single point with Bader charges (19 atoms, 384 k-points, spin-polarised): 4.1 min on 16 vCPUs (Intel Xeon)."]}}